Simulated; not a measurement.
{"formula": "CaLa2Cu2Zn2Si4", "space_group": "Immm", "property": "orbital make-up of the electronic states", "method": {"name": "r²SCAN, with Löwdin's projections of the states", "program": "our DFT code", "known_error": "In our tests on 61 crystals, our DFT code and VASP agreed within 0.05 eV on a centre and 1 point on a share nine times in ten, but another choice of orbitals often changes a share by 10 to 60% of itself, and typically moves a centre by 0.1 eV, or by 0.3 for an early metal's d and 0.7 for a metal's p."}, "notes": ["Our DFT code projects the states on free atoms' orbitals, made orthogonal by Löwdin's method, and our own script averages over energy, so counts and shares are approximate.", "A shell's centre is the mean energy of the middle 80% of its filled states, over all its element's atoms, and its marks are the means around their 10% and 90% points. Its count includes its share of the bonds, so a formally empty shell has one too.", "In our tests against measurement (in arXiv:1505.05245 and arXiv:2007.11150), r²SCAN put the d states of Zn and Cd 1.6 to 3.2 eV too high.", "Energies are from the Fermi level, and states are counted down to −12 eV, or −17 for La 5d, Zn 3d and Si 3p. A shell may have gaps between its marks, so its centre is a mean and needn't be a level. Weight in a distant band can pull a mark far out, and the centre too.", "Densities of states are of both spins, and are converged to about 5%, except beside narrow peaks and in dips. Those at the Fermi level are averaged over about 0.1 eV, so beside a steep edge they take in its tail.", "The rest of the states lies in shells that aren't named, such as most elements' outer s, or in no orbital, as between the atoms. Most metals' empty p shells aren't projected on, so their neighbours' counts and shares take in part of that weight.", "The empty d shell of Ca is projected on for the shares, and not for the counts.", "The d shells of Ca and La are wide enough to take in part of the neighbours' states, so their weight in the filled states and at the Fermi level can be too high.", "The f shell of La is empty in the free atom, so its count is mixed in from other states, and its weight in the filled states and at the Fermi level depends much on the projection."], "structure": {"cell": {"a": 4.169, "b": 4.252, "c": 24.402}, "sites": [["Ca", "2a", 0, 0, 0], ["La", "4j", 0.5, 0, 0.1453], ["Cu", "4j", 0.5, 0, 0.4071], ["Zn", "4i", 0, 0, 0.25], ["Si", "4i", 0, 0, 0.4514], ["Si", "4j", 0.5, 0, 0.3097]], "relaxed_in": "r²SCAN", "starting_structure": "a calculated one from the Open Quantum Materials Database"}, "values": {"filled_shells": {"La 5d": {"electrons_per_atom": 2.4, "centre_eV": -2.81, "lower_mark_eV": -7.6, "upper_mark_eV": -0.5}, "La 4f": {"electrons_per_atom": 0.2, "centre_eV": -1.89, "lower_mark_eV": -5.2, "upper_mark_eV": -0.3}, "Cu 3d": {"electrons_per_atom": 9.7, "centre_eV": -3.51, "lower_mark_eV": -4.2, "upper_mark_eV": -2.6}, "Zn 3d": {"electrons_per_atom": 9.9, "centre_eV": -7.93, "lower_mark_eV": -8.4, "upper_mark_eV": -7.6}, "Si 3p": {"electrons_per_atom": 3.5, "centre_eV": -2.78, "lower_mark_eV": -5.9, "upper_mark_eV": -0.8}}, "states_at_the_fermi_level_per_eV_per_atom": 0.36, "mean_states_per_eV_per_atom_in_ranges_from_the_fermi_level": {"−1.5 to 0 eV": 0.42, "−0.3 to 0 eV": 0.34, "0 to 0.3 eV": 0.46, "0 to 1.5 eV": 0.37}, "shares_at_the_fermi_level_percent": {"La 5d": 37, "Si 3p": 28, "Ca 3d": 10, "Cu 3d": 4, "La 4f": 4, "Zn 3d": 1, "the rest": 16}, "states_at_the_fermi_level_per_eV_per_atom_of_its_element": {"Ca 3d": 0.4, "La 5d": 0.74, "La 4f": 0.069, "Cu 3d": 0.084, "Zn 3d": 0.011, "Si 3p": 0.27}}, "ground_state": {"method": "r²SCAN", "program": "our DFT code", "energy_above_hull_meV_per_atom": 47, "magnetic_order": "none"}, "notes_on_the_results": {"notes": ["Within 1.5 eV of the Fermi level the density of states, per eV and atom and averaged over about 0.1 eV, is highest (0.63) at the upper end of that range. Within 1.5 eV of the Fermi level it is lowest (0.22) at +0.70 eV."]}, "run_times": {"this_property": ["Our DFT code, r²SCAN single point with density of states, 2 runs (11 atoms, 9×9×9 k-mesh, 16×16×16 k-mesh for the density of states): 59 to 64 s each on 16 vCPUs (AMD EPYC).", "Of these, the runs added for the analysis of the shells (methods run: r²SCAN) used 16 vCPU-minutes.", "Of these, the runs added for the analysis of the Fermi level (methods run: r²SCAN) used 17 vCPU-minutes.", "A calculation may also rest on runs that weren't added for it."]}}